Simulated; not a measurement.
{"formula": "La3Rh2Zn", "space_group": "P4/mmm", "property": "relaxed structure and formation energy", "method": {"name": "r²SCAN", "program": "dft", "known_error": "On alloys and other crystals with few anions or none in our tests, it missed measured formation enthalpies by 0.05 eV per atom and volumes by 1.5% on average. Its competing phases and elements may have used any of our builds. Put on one zero, their energies agreed within 0.13 meV per atom in nine of ten, but about one magnetic run in fifty ended in another state."}, "notes": ["A learned potential took the relaxation's first steps, and DFT finished it. No distortion of lower symmetry was looked for, except any that an order of spins or orbitals brings, so the crystal may be unstable against one.", "The hull is built from a list of measured and predicted phases of these elements, in the same method. Most of those were relaxed by a learned potential and then loosely by DFT, which in a few left the potential's cell as it was.", "In our tests the cohesive energies of 22 transition metals missed by 0.4 eV per atom on average, and a compound carries its elements' errors in proportion.", "The states at the Fermi level are averaged over about 0.1 eV.", "A label such as La1 counts that element's sites, in the structure's order.", "The formation energy is relative to double hcp La, fcc Rh and hcp Zn.", "Our list of phases has no other structure of this formula, so none was compared."], "structure": {"cell": {"a": 3.66, "c": 10.8}, "sites": [["La", "1a", 0, 0, 0], ["La", "2g", 0, 0, 0.3176], ["Rh", "2h", 0.5, 0.5, 0.165], ["Zn", "1d", 0.5, 0.5, 0.5]], "relaxed_in": "r²SCAN", "before_relaxation": {"source": "a guess, made by putting other elements into a known structure and scaling its cell", "space_group": "P4/mmm", "cell": {"a": 3.571, "c": 11.42}, "sites": [["La", "1a", 0, 0, 0], ["La", "2g", 0, 0, 0.3043], ["Rh", "2h", 0.5, 0.5, 0.157], ["Zn", "1d", 0.5, 0.5, 0.5]]}}, "values": {"formation_energy_eV_per_atom": -0.563, "energy_above_hull_meV_per_atom": 102, "cohesive_energy_eV_per_atom": 4.59, "band_gap_eV": 0.0, "states_at_fermi_level_per_eV_per_atom": 0.59, "unenhanced_sommerfeld_coefficient_mJ_per_K2_per_mol_of_atoms": 1.4, "density_g_per_cm3": 7.9, "volume_Å3_per_atom": 24.11, "magnetic_order": "none", "dimensions_of_bonding": 3, "is_polar": false, "nearest_neighbours_Å": {"La–Rh": 3.07, "La–Zn": 3.25}, "neighbours": {"La1": "8 Rh at 3.14 Å and 6 La (2 at 3.43 and 4 at 3.66 Å)", "La2": "4 Rh at 3.07 Å, 4 Zn at 3.25 Å and 6 La (1 at 3.43, 4 at 3.66 and 1 at 3.94 Å)", "Rh": "8 La (4 at 3.07 and 4 at 3.14 Å) and 5 Rh (1 at 3.57 and 4 at 3.66 Å)", "Zn": "8 La at 3.25 Å"}, "shortest_distances_of_other_pairs_Å": {"Rh–Zn": 3.62, "Zn–Zn": 3.66}, "lowest_mixture_of_other_formulas": [{"formula": "La4Rh3", "space_group": "I-43d", "share_of_atoms": 0.7, "formation_energy_eV_per_atom": -0.736, "structure_is_from": "the Materials Project"}, {"formula": "LaZn2", "space_group": "Imma", "share_of_atoms": 0.2, "formation_energy_eV_per_atom": -0.4, "structure_is_from": "the Materials Project"}, {"formula": "LaRhZn", "space_group": "Pnma", "share_of_atoms": 0.1, "formation_energy_eV_per_atom": -0.704, "structure_is_from": "the Materials Project"}], "energy_above_that_mixture_meV_per_atom": 102}, "notes_on_the_results": {"notes": ["No lower state came from starting with parallel or opposed spins."]}, "run_times": {"relaxation_and_ground_state": ["The learned potential PET-MAD, first guess at the structure, which DFT may not use (6 atoms): 12 s on 4 vCPUs (AMD EPYC).", "r²SCAN single point, 11 runs: from 10 s (6 atoms, 256 k-points, spin-polarised, light settings) to 27 s (12 atoms, 128 k-points, spin-polarised, light settings) on 4 vCPUs (AMD EPYC), summing to 2.5 min.", "r²SCAN relaxation (6 atoms, 256 k-points, 4 steps): 12 s on 4 vCPUs (AMD EPYC).", "r²SCAN single point with band energies (6 atoms, 324 k-points, bands at 156 k-points): 23 s on 4 vCPUs (AMD EPYC).", "Together these used 13 vCPU-minutes."]}}